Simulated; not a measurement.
{"formula": "Mg3IrCu", "space_group": "Cmcm", "property": "relaxed structure and formation energy", "method": {"name": "r²SCAN", "program": "our DFT code", "known_error": "On alloys and other crystals with few anions or none in our tests, it missed measured formation enthalpies by 0.05 eV per atom and volumes by 1.5% on average. Its competing phases and elements may have used any of our builds. Put on one zero, their energies agreed within 0.13 meV per atom in nine of ten, but about one magnetic run in fifty ended in another state."}, "notes": ["A learned potential took the relaxation's first steps, and DFT finished it. No distortion of lower symmetry was looked for, except any that an order of spins or orbitals brings, so the crystal may be unstable against one.", "The values with spin–orbit coupling rest on a further run, with no atom moved. All the others leave it out. In our tests on six compounds, our DFT code and VASP differed by 0.01 eV per atom on average in the coupling's effect on the formation energy.", "The hull is built from a list of measured and predicted phases of these elements, in the same method. Most of those were relaxed by a learned potential and then loosely by DFT, which in a few left the potential's cell as it was.", "In our tests the cohesive energies of 22 transition metals missed by 0.4 eV per atom on average, and a compound carries its elements' errors in proportion.", "The states at the Fermi level are averaged over about 0.1 eV.", "A label such as Mg1 counts that element's sites, in the structure's order.", "The formation energy is relative to hcp Mg, fcc Ir and fcc Cu.", "Our list of phases has no other structure of this formula, so none was compared."], "values": {"formation_energy_eV_per_atom": -0.225, "energy_above_hull_meV_per_atom": 66, "cohesive_energy_eV_per_atom": 3.46, "band_gap_eV": 0.0, "states_at_fermi_level_per_eV_per_atom": 0.34, "unenhanced_sommerfeld_coefficient_mJ_per_K2_per_mol_of_atoms": 0.81, "density_g_per_cm3": 6.73, "volume_Å3_per_atom": 16.23, "magnetic_order": "none", "formation_energy_with_spin_orbit_eV_per_atom": -0.211, "band_gap_with_spin_orbit_eV": 0.0, "states_at_fermi_level_with_spin_orbit_per_eV_per_atom": 0.35, "dimensions_of_bonding": 3, "is_polar": false, "nearest_neighbours_Å": {"Mg–Ir": 2.63, "Mg–Cu": 2.65}, "neighbours": {"Mg1": "2 Ir at 2.66 Å, 2 Cu at 2.73 Å and 9 Mg at 3.00 to 3.15 Å", "Mg2": "4 Cu (2 at 2.65 and 2 at 2.66 Å), 4 Ir (2 at 2.71 and 2 at 2.73 Å) and 6 Mg (1 at 2.97, 1 at 3.00 and 4 at 3.15 Å)", "Mg3": "2 Ir at 2.63 Å, 2 Cu at 2.69 Å and 9 Mg at 2.97 to 3.17 Å", "Ir": "8 Mg at 2.63 to 2.73 Å and 1 Cu at 3.00 Å", "Cu": "8 Mg at 2.65 to 2.73 Å and 1 Ir at 3.00 Å"}, "lowest_mixture_of_other_formulas": [{"formula": "Mg3Ir", "space_group": "P6_3cm", "share_of_atoms": 0.64, "formation_energy_eV_per_atom": -0.35, "structure_is_from": "the Materials Project"}, {"formula": "Mg2IrCu3", "space_group": "R-3m", "share_of_atoms": 0.24, "formation_energy_eV_per_atom": -0.215, "structure_is_from": "Alexandria"}, {"formula": "MgCu2", "space_group": "Fd-3m", "share_of_atoms": 0.12, "formation_energy_eV_per_atom": -0.126, "structure_is_from": "the Materials Project"}], "energy_above_that_mixture_meV_per_atom": 66}, "structure": {"cell": {"a": 4.461, "b": 16.319, "c": 4.457}, "sites": [["Mg", "4c", 0, 0.0653, 0.25], ["Mg", "4c", 0, 0.2492, 0.25], ["Mg", "4c", 0, 0.4309, 0.25], ["Ir", "4c", 0, 0.8453, 0.25], ["Cu", "4c", 0, 0.6613, 0.25]], "relaxed_in": "r²SCAN", "before_relaxation": {"source": "a calculated one from the Alexandria database", "space_group": "Cmcm", "cell": {"a": 4.517, "b": 16.351, "c": 4.51}, "sites": [["Mg", "4c", 0, 0.0642, 0.25], ["Mg", "4c", 0, 0.2492, 0.25], ["Mg", "4c", 0, 0.4314, 0.25], ["Ir", "4c", 0, 0.8464, 0.25], ["Cu", "4c", 0, 0.6609, 0.25]]}}, "notes_on_the_results": {"notes": ["No lower state came from starting with parallel or opposed spins."]}, "run_times": {"relaxation_and_ground_state": ["The learned potential PET-MAD, first guess at the structure, which DFT may not use (10 atoms): 11 s on 4 vCPUs (AMD EPYC).", "Our DFT code, r²SCAN single point, 9 runs (10 atoms): from 10 s (216 k-points, light settings) to 31 s (216 k-points, spin-polarised, light settings) on 4 vCPUs (AMD EPYC), summing to 2.6 min.", "Our DFT code, r²SCAN single point, 4 runs (20 atoms, spin-polarised, light settings): from 10 s (120 k-points) to 34 s (144 k-points) on 16 vCPUs (AMD EPYC), summing to 79 s.", "Our DFT code, r²SCAN relaxation, 2 runs (10 atoms): 11 s (280 k-points, 6 steps) and 19 s (540 k-points, 5 steps) on 16 vCPUs (AMD EPYC).", "Our DFT code, r²SCAN single point with band energies (10 atoms, 280 k-points, bands at 262 k-points): 11 s on 16 vCPUs (AMD EPYC).", "Our DFT code, r²SCAN single point with density of states (10 atoms, 189 k-points, 1,512-point k-mesh for the density of states): 8 s on 16 vCPUs (AMD EPYC).", "Our DFT code, r²SCAN+SOC single point with density of states (10 atoms, 189 k-points, 1,512-point k-mesh for the density of states): 37 s on 16 vCPUs (AMD EPYC).", "Together these used 55 vCPU-minutes."]}}